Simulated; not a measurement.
{"formula": "TlCeIn2Cl6", "space_group": "R3", "property": "band gap", "method": {"name": "HSE06, without phonons or spin–orbit coupling", "program": "dft", "known_error": "We have no test on such magnets, and in our tests on 44 magnetic insulators of 3d metals HSE06 missed the measured gap by 0.7 eV on average."}, "notes": ["The least direct gap is taken within one spin.", "Spin–orbit coupling, which is left out, may narrow this gap.", "In our tests on 202 insulators with thallium, it took 0.15 eV off the gap in the median, and up to 1.0.", "HSE06's band edges were sought on its k-mesh, at points where the ground state's bands lie at or near their edges, and where its own levels pointed to a narrower gap. So a place that symmetry doesn't fix is usually taken from those bands, and is only rough.", "Coordinates of k are in the reciprocal axes of the conventional cell.", "The remaining notes are on the crystal's structure and ground state.", "r²SCAN+U can choose the wrong magnetic order, or give one to a crystal that really has none."], "caution": "The crystal's structure or ground state is in some doubt; see the notes after the results.", "values": {"band_gap_eV": 4.2, "gap_type": "indirect", "valence_top_at": "zone-boundary point k = (0, 0, 1.5)", "conduction_bottom_at": "near k = (0.33, 0, 1.33)", "least_direct_gap_eV": 4.27, "least_direct_gap_at": "zone-boundary point k = (0, 0, 1.5)", "band_gap_with_spin_orbit_eV": null, "sizes_of_the_largest_moments_within_atomic_spheres_μB": {"Ce": 0.98}}, "structure": {"cell": {"a": 8.046, "c": 18.245}, "sites": [["Tl", "3a", 0, 0, 0], ["Ce", "3a", 0, 0, 0.4806], ["In", "3a", 0, 0, 0.2572], ["In", "3a", 0, 0, 0.771], ["Cl", "9b", 0, 0.4073, 0.218], ["Cl", "9b", 0.0754, 0.6663, 0.0447]], "relaxed_in": "r²SCAN+U (U = 1 eV on Ce)", "starting_structure": "a calculated one from the Alexandria database"}, "ground_state": {"method": "r²SCAN+U", "program": "dft", "energy_above_hull_meV_per_atom": 54, "band_gap_eV": 2.15, "band_gap_with_spin_orbit_eV": 2.06, "magnetic_order": "ferromagnetic", "kind_of_order_is_decided_in_this_method": false}, "notes_on_the_results": {"notes": ["Both edges belong to the majority spin.", "HSE06 with spin–orbit coupling isn't set up here for magnets. The change that the coupling makes in r²SCAN+U would leave a gap of 4.11 eV, but what it does to this partly filled shell there needn't hold in HSE06.", "The remaining notes are on the crystal's structure and ground state.", "The crystal's relaxation moved far from the starting structure.", "The magnetic order is undecided, since the lowest states are too close to rank with confidence. The spins lie 7.7 Å or more apart and hardly couple, so they would be paramagnetic at all but the lowest temperatures."]}, "run_times": {"this_property": ["HSE06 single point with band energies (10 atoms, 3×3×3 k-mesh, bands at 6 k-points, spin-polarised): 6.8 min on 16 vCPUs (Intel Xeon)."]}}